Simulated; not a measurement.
{"formula": "C8H6Cl3NO", "space_group": "Pc", "property": "band gap under pressure", "method": {"name": "r²SCAN+rVV10, from cells of slightly less and more volume with the shape and atoms relaxed, at 0 K", "program": "dft", "known_error": "In our tests of r²SCAN on nine mostly stiff crystals without moments, the gap's dE/d ln V was on average 1.0 eV from the measured one and its dE/dP 7 meV per GPa, though a soft crystal's error per GPa can be many times that."}, "notes": ["Its molecules, chains or layers are only weakly bound to one another, so the modulus, and any slope per GPa, is rough.", "The remaining notes are on the crystal's structure and ground state.", "In a crystal of molecules, the gap in r²SCAN+rVV10 was typically 35 to 45% narrower than by G₀W₀ in our tests."], "caution": "Some of these results are doubtful; see the notes after them.", "values": {"gap_slope_with_pressure_meV_per_GPa": -167, "gap_slope_with_log_volume_eV": 2.29, "least_direct_gap_slope_with_log_volume_eV": 0.77, "hydrostatic_bulk_modulus_GPa": 13.7}, "structure": {"cell": {"a": 3.723, "b": 12.54, "c": 9.565, "beta": 102.02}, "sites": [["C", "2a", 0, 0.0062, 0], ["C", "2a", -0.0392, 0.111, 0.0711], ["C", "2a", 0.1827, 0.3713, 0.5808], ["C", "2a", 0.1885, 0.2659, 0.6249], ["C", "2a", 0.7941, 0.321, 0.3567], ["C", "2a", 0.7975, 0.2161, 0.4027], ["C", "2a", 0.9852, 0.3993, 0.4463], ["C", "2a", 0.996, 0.1865, 0.5373], ["H", "2a", 0.0683, 0.1749, 0.0147], ["H", "2a", 0.0909, 0.1105, 0.1841], ["H", "2a", 0.3341, 0.4313, 0.6503], ["H", "2a", 0.6406, 0.1565, 0.3347], ["H", "2a", 0.6688, 0.1262, 0.0644], ["H", "2a", 1.0119, 0.0683, 0.6917], ["O", "2a", 0.0295, 0.0008, 0.3747], ["N", "2a", 0.995, 0.0811, 0.585], ["Cl", "2a", 0.4445, 0.2325, 0.7913], ["Cl", "2a", 0.5464, 0.3532, 0.1889], ["Cl", "2a", 0.9791, 0.4694, 0.8935]], "relaxed_in": "r²SCAN+rVV10", "starting_structure": "a measured one from the Crystallography Open Database"}, "ground_state": {"method": "r²SCAN+rVV10", "program": "dft", "energy_above_hull_meV_per_atom": 240, "band_gap_eV": 3.51, "magnetic_order": "none"}, "notes_on_the_results": {"notes": ["With 2% less and more volume (steps of 0.02 in ln V), and the shape and atoms relaxed, the pressure changes by +0.30 and −0.25 GPa, which is a bulk modulus of 13.7 GPa. Each 1% of volume changes a by 0.58%, b by 0.20% and c by 0.22%, and the angles too.", "The r²SCAN+rVV10 gap changes by −47 meV when squeezed and by +45 meV when stretched, so dE/d ln V is 2.29 eV and dE/dP is −166.9 meV per GPa.", "The least direct gap changes by −16 meV when squeezed and by +15 meV when stretched, so its dE/d ln V is 0.77 eV and its dE/dP is −56.3 meV per GPa.", "A slope of under 1 eV in the volume is within the method's error, so even its sign is unsure.", "The remaining notes are on the crystal's structure and ground state.", "Its volume ends 7% smaller than in the measured structure from which it began. The calculation leaves out thermal and zero-point expansion."]}, "run_times": {"this_property": ["r²SCAN+rVV10 relaxation in a fixed cell, 9 runs (38 atoms, 96 k-points): from 15 s (1 step) to 3.5 min (9 steps) on 16 vCPUs, summing to 11 min.", "r²SCAN+rVV10 single point with band energies, 3 runs (38 atoms, 20 k-points, bands at 33 k-points): 15 to 31 s each on 16 vCPUs (Intel Xeon), summing to 68 s.", "Together these used 3.2 vCPU-hours."]}}